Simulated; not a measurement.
{"formula": "CaLa5Sn3", "space_group": "P6_3/mcm", "property": "plasma frequency and Fermi velocity", "method": {"name": "r²SCAN", "program": "The DFT code and BoltzTraP2 26.3.1", "known_error": "In our tests on 28 metals, its plasma frequencies missed the measured ones by 13% in the median and were mostly too high, most of all in the magnets Fe and FeSn, at 1.7 and 2.6 times the measured."}, "notes": ["BoltzTraP2 interpolated the bands from 3780 irreducible k-points. The sums over the Fermi surface are at 300 K, without spin–orbit coupling. The plasma frequency is Drude's, unscreened. All electrons are taken to have one mean free path λ, which isn't calculated. Correlations that make electrons heavier are left out.", "These are the figures of the magnetic order that is given, and can change much with that order.", "The remaining notes are on the crystal's structure and ground state.", "r²SCAN can give a metal moments that are too large, or that the real one lacks, and can choose the wrong order."], "values": {"plasma_frequency_eV": 2.32, "rms_fermi_velocity_1e5_m_per_s": 3.46, "resistivity_times_mean_free_path_1e-16_ohm_m2": 33.7, "lowest_plasma_frequency_eV": 1.67, "highest_plasma_frequency_eV": 3.26, "resistivity_times_mean_free_path_along_best_axis_1e-16_ohm_m2": 17.5, "resistivity_times_mean_free_path_along_worst_axis_1e-16_ohm_m2": 62.7, "spin_polarisation_of_current_percent": -10}, "structure": {"cell": {"a": 9.821, "c": 6.953}, "sites": [["Ca", "2b", 0, 0, 0], ["La", "4d", "1/3", "2/3", 0], ["La", "6g", 0.3331, 0, 0.25], ["Sn", "6g", 0.6679, 0, 0.25]], "relaxed_in": "r²SCAN", "starting_structure": "a calculated one from the Alexandria database"}, "ground_state": {"method": "r²SCAN", "program": "dft", "energy_above_hull_meV_per_atom": 16, "magnetic_order": "ferromagnetic"}, "notes_on_the_results": {"notes": ["The plasma frequency is 1.67 eV in the ab plane and 3.26 along c, with a root mean square of 2.32.", "The resistivity times λ is 62.7 × 10⁻¹⁶ Ω m² in the ab plane and 17.5 along c, with a harmonic mean of 33.7.", "The mean plasma frequency is 1.56 eV for the majority spin and 1.72 eV for the minority spin, which add in squares. In these sums the two spins have 0.21 and 0.34 states per eV and atom, with root-mean-square velocities of 3.76 and 3.26 × 10⁵ m/s. With one relaxation time, the current's spin polarisation is 10%, in favour of the minority spin."]}, "run_times": {"this_property": ["r²SCAN single point with band energies, 21 runs (18 atoms, 252 k-points, spin-polarised): from 58 s (bands at 20 k-points) to 4.5 min (bands at 320 k-points) on 16 vCPUs, summing to 58 min.", "BoltzTraP2, band interpolation and Boltzmann transport, 6 runs (18 atoms): from 4 s (21 bands, 20 irreducible k-points) to 29 s (22 bands, 1,425 irreducible k-points) on 4 vCPUs, summing to 59 s.", "BoltzTraP2, band interpolation and Boltzmann transport (18 atoms, 22 bands, 3,780 irreducible k-points): 1.7 min on 32 vCPUs (AMD EPYC).", "Together these used 16 vCPU-hours."]}}